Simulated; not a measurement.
{"formula": "Ca2MgNpN4", "space_group": "I4/mmm", "property": "refractive index and optical absorption", "method": {"name": "r²SCAN by independent particles, moved to HSE06's gap, without excitons, local fields, phonons or spin–orbit coupling", "program": "dft", "known_error": "We have no test on magnets, and in our tests on 54 other crystals with direct gaps over 1.2 eV, it missed the refractive index measured below the gap by 3% on average."}, "notes": ["In a magnet one shift for all transitions is crude, and those within an ion's own shell, which colour many such crystals, are missing. With Np, spin–orbit coupling could lower the edge by anything from almost nothing to about 1.2 eV, and no value from this spectrum is corrected for that. If p, d or f levels of Np form a band edge, spin–orbit coupling mixes them, which can brighten a weak or forbidden transition, though not one that parity forbids. r²SCAN misplaces the f levels of Np, so the transitions from or to them are unreliable.", "Spin–orbit coupling, which is left out, splits a partly filled f shell, and may change the gap and this spectrum markedly.", "The onsets share the error of HSE06's gap. We have no test on such magnets, and in our tests on four magnetic dioxides of actinides HSE06 missed the measured gap by 0.3 eV on average.", "The remaining notes are on the crystal's structure and ground state.", "A partly filled 5f shell has several states in r²SCAN, and a calculation can end in one that is up to 0.1 eV per atom above the lowest, with another gap and another ranking of the magnetic orders.", "The ground state's moments on neptunium are the spins alone, without the orbital moments that spin–orbit coupling brings. The real moments on neptunium, and their order, may be quite different, or they may vanish.", "r²SCAN puts the filled 5f levels of neptunium too high and the empty ones too low, so the real gap may be much wider than r²SCAN's.", "With spin–orbit coupling a gap in r²SCAN is usually too narrow, so it needn't be nearer the real one than the gap without.", "r²SCAN can choose the wrong magnetic order, or give one to a crystal that really has none."], "values": {"refractive_index_at_long_wavelengths": 2.51, "electronic_permittivity": 6.3, "refractive_index_at_589_nm": 2.65, "refractive_index_at_589_nm_by_polarisation": {"across c": 2.65, "along c": 2.66}, "birefringence_at_long_wavelengths": 0.058, "birefringence_at_589_nm": 0.01, "abbe_number": 13, "onset_of_direct_absorption_at_1_per_μm_eV": 3.44, "onset_above_band_gap_eV": 0.51, "onset_of_direct_absorption_at_10_per_μm_eV": 3.55, "direct_absorption_at_589_nm_per_μm": 0, "efficiency_of_an_ideal_solar_cell_0.5_μm_thick_by_direct_absorption_percent": 1.7}, "structure": {"cell": {"a": 4.66, "c": 10.164}, "sites": [["Ca", "4d", 0, 0.5, 0.25], ["Mg", "2a", 0, 0, 0], ["Np", "2b", 0, 0, 0.5], ["N", "4c", 0, 0.5, 0], ["N", "4e", 0, 0, 0.3046]], "relaxed_in": "r²SCAN", "starting_structure": "a calculated one, made by putting other elements into a structure from the Materials Project or the Crystallography Open Database and relaxing it with the learned potential PET-OMat"}, "ground_state": {"method": "r²SCAN", "program": "dft", "energy_above_hull_meV_per_atom": 46, "magnetic_order": "antiferromagnetic"}, "notes_on_the_results": {"notes": ["Every transition is moved up by 1.41 eV, which makes the least direct gap 2.93 eV, as in HSE06. That is also its band gap.", "The transition across r²SCAN's least direct gap is forbidden or nearly so: its Kane energy 2|p|²/m is under 0.01 eV. The first transition at that point whose mean Kane energy is 1 eV or more lies 0.61 eV higher.", "Direct absorption that is under 1 per μm, but can still matter in a thick piece, begins at the least direct gap of 2.93 eV.", "The polarisations' onsets lie close together: their spread, from where one reaches 1 per μm to where all do, is 0.07 eV.", "Up to 10 eV, the mean ε₂, smoothed by 0.1 eV, has peaks of 7.9 at 4.1 eV, 8.1 at 5.8 eV and 8.9 at 6.6 eV.", "Sunlight (AM1.5G) offers 2.3 mA/cm² above the band gap of 2.93 eV, of which a film 500 nm thick on a mirror, with no reflection at its front, absorbs 0.7. With only the radiative loss of a perfect absorber with that gap, a film's efficiency would be 1.7%."]}, "run_times": {"this_property": ["HSE06 single point with band energies, 2 runs (16 atoms, 36 k-points, bands at 3 k-points, spin-polarised): 2.2 to 2.4 min each on 16 vCPUs (AMD EPYC).", "PBEsol+U single point, 2 runs (16 atoms, 3×3×3 k-mesh, spin-polarised): 9 to 10 s each on 4 vCPUs (AMD EPYC).", "PBEsol+U search for the lowest filling of the orbitals (16 atoms, 3×3×3 k-mesh, spin-polarised, light settings): 7 s on 4 vCPUs (AMD EPYC).", "r²SCAN single point with independent-particle optics, 2 runs (16 atoms, 216 k-points, spin-polarised): 40 s (1 k-point for the optics, 68 empty bands) and 8.6 min (92 empty bands, k·p interpolation between the k-points) on 16 vCPUs (AMD EPYC).", "Together these used 3.7 vCPU-hours."]}}